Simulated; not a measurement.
{"step": "CH3N(C)CH2* → CH3NC* + CH2*", "face": "Ir(111)", "about": "Part of a network of reactions for the thermal atomic layer deposition of Ir on itself. The slab was cut from the crystal at rev-vdW-DF2's lattice (a = 3.859 Å), and is 11.1 Å thick, with its lowest 67% of atoms held. In rev-vdW-DF2's tests of this slab with Cl, CO and an adatom, a finer k-mesh than the energies' moved an energy of adsorption by up to 0.02 eV (1.0%), a wider cell (where the site was the same) by 0.05 eV (2.3%), and more held layers by 0.06 eV (2.9%), where the percentages are of those energies' mean size.", "method": "Plane-wave PAW DFT in our DFT code. rev-vdW-DF2 made the structures and vibrations, from starts that learned potentials proposed, and r²SCAN+rVV10, optB88-vdW and RPBE are single points on those structures. optB88-vdW is close kin to rev-vdW-DF2, so their agreement shows little, and RPBE has no dispersion, so it binds large fragments too weakly. A star marks what is adsorbed. Each fragment is alone in its cell on a clean face, where a film that grows is crowded and rough. Energies are electronic, with no zero-point energy unless they say so. The slab is Ir96, with its lowest 64 atoms held, in a cell of 1.03 nm² by 30 Å, with a dipole correction. Its k-mesh is 2×2 shifted for structures and 3×3 shifted for energies, which are extrapolated from a Gaussian smearing of 0.2 eV. Each energy had a search for lower electronic states. rev-vdW-DF2's also tested for a magnet, and the other methods have spin only where it found one. Wavenumbers are with the slab held still, so by the reduced mass the stretch of a bond to one of its atoms is too low, by up to about half where that atom is much the lighter. Reactants and products are each at their lowest found, and apart, from runs that aren't among those timed here. Atoms count as bonded within 1.22 times the sum of their covalent radii plus 0.1 Å, and hollows of different stacking aren't told apart.", "search": "The learned potential PET-MAD began 18 scans and 40 guesses with the bonds half made, and refined the lowest, which it also tried at 24 other places. Another learned potential climbed from 32 copies of the lowest tops. DFT tried 2 of the lowest paths, and a lower one may exist. Moves between sites and conformers are taken to be faster than the step. One calculator jumped between all these structures, which is the likely cause of any warning on its trajectory's energy.", "known_errors": ["Against 15 barriers of small molecules on Ru, Rh, Ir and NiAl, derived from measurements (three are those of functionals that match molecular beams, one of them RPBE), the mean absolute error was 0.41 eV (46% of the mean size) in rev-vdW-DF2, 0.50 (55%) in r²SCAN+rVV10, 0.35 (39%) in optB88-vdW and 0.16 (18%) in RPBE. On average rev-vdW-DF2 put the 7 from the gas 0.56 eV (77%) too low, the 5 splittings on the surface 0.29 eV (31%) too low and the 3 recombinations 0.28 eV (22%) too high. In rev-vdW-DF2, 29 differences between them of over 0.2 eV (0.87 on average) were 58% off, and 86% had the right sign. So rev-vdW-DF2 missed our pass mark (0.2 eV and 25%, with differences under 50% off and 85% right in sign). RPBE met it. Trends between faces are barely tested. No measured case had a halogen, a precursor or a large ligand, or was on Mo or a silicide.", "A random 162 steps were searched again on PET-MAD alone, about three times as hard and from another seed. In rev-vdW-DF2 its top was over 0.1 eV lower (about 14% of a typical barrier) in 24, and that much higher in 11. Only 10 of the lower ones were converged saddles that lead to the products, and those were at most 0.5 eV lower.", "As a test of the program alone, VASP made r²SCAN+rVV10 single points on the same structures for 1099 steps of smaller fragments without spin. Its barriers differed from our DFT code's by a mean 0.004 eV (0.6% of their mean size), and by at most 0.03."], "outcome": "The top is a saddle that was converged on DFT's forces, with a negative curvature along its mode. DFT relaxations from its two sides gave the structures before and after it. Those could stop at 0.05 eV/Å, so either may be a shelf and no true minimum.", "top_above_the_reactants_eV": {"rev-vdW-DF2": 0.86, "r²SCAN+rVV10": 0.89, "optB88-vdW": 0.78, "RPBE": 0.75, "range": "0.14 eV, 17% of their mean size (0.11 eV without RPBE)"}, "reaction_energy_eV": {"rev-vdW-DF2": 0.14, "r²SCAN+rVV10": 0.16, "optB88-vdW": 0.01, "RPBE": -0.37, "range": "0.53 eV, 312% of their mean size (0.15 eV without RPBE)", "signs": "differ, but only by RPBE's"}, "rates": {"about": "By transition-state theory, at kT/h over the highest in free energy of the top and the two sides, with no tunnelling, diffusion or count of equivalent paths. Where two fragments meet, a constant is per site, and is to be multiplied by both coverages. The adsorbate's atoms vibrate harmonically on a rigid slab, with imaginary modes and those under 50 cm⁻¹ raised to that, which understates the entropy of what is loosely bound.", "°C": [200, 300, 400], "forward": {"rev-vdW-DF2_zero_point_change_to_the_top_eV": -0.13, "rev-vdW-DF2_prefactor_over_the_top_at_300_°C_per_s": "3.4e+13", "log10_rate_constant_per_s": {"rev-vdW-DF2": [5.6, 7.1, 8.1], "r²SCAN+rVV10": [5.3, 6.9, 7.9], "optB88-vdW": [6.4, 7.7, 8.7], "RPBE": [6.7, 8.0, 8.9], "range": [1.4, 1.1, 1.0], "range_without_RPBE": [1.1, 0.8, 0.8]}}, "backward": {"rev-vdW-DF2_zero_point_change_to_the_top_eV": -0.02, "rev-vdW-DF2_prefactor_over_the_top_at_300_°C_per_s": "5.2e+10", "log10_rate_constant_per_s": {"rev-vdW-DF2": [3.2, 4.5, 5.4], "r²SCAN+rVV10": [3.2, 4.5, 5.4], "optB88-vdW": [2.7, 4.0, 5.0], "RPBE": [-1.0, 1.0, 2.4], "range": [4.2, 3.5, 3.0], "range_without_RPBE": [0.5, 0.5, 0.4]}}}, "in_rev-vdW-DF2": {"apart": {"CH3N(C)CH2*": "C to 3 Ir; N to 1 Ir; C to 1 Ir", "CH2*": "C to 2 Ir", "CH3NC*": "C to 1 Ir"}, "along_the_path": {"before": {"eV_against_the_top_on_the_structures_mesh": -0.87, "parting_N2–C3_Å": 1.5, "bonded": "C to 3 Ir; N to 1 Ir; C to 1 Ir"}, "top": {"eV_against_the_top_on_the_structures_mesh": 0.0, "parting_N2–C3_Å": 2.42, "bonded": "C to 3 Ir; N to 1 Ir; C to 1 Ir"}, "after": {"eV_against_the_top_on_the_structures_mesh": -0.01, "parting_N2–C3_Å": 2.76, "bonded": "C to 3 Ir; N to 1 Ir; C to 1 Ir"}}, "at_the_top": {"bonds_to_the_slab_Å": {"C1–Ir(s)": [2.01, 2.02, 2.12], "N2–Ir(s)": [2.25], "C3–Ir(s)": [1.9]}, "own_bonds_Å": {"C1–N2": 1.32, "C3–H4": 1.1, "C3–H5": 1.1, "N2–C6": 1.46, "C6–H7": 1.1, "C6–H8": 1.1, "C6–H9": 1.1}, "bader_charge_e": -0.37, "bader_charges_e": {"C1": 0.19, "N2": -1.02, "C3": -0.1, "H4": 0.07, "H5": 0.06, "C6": 0.33, "H7": 0.03, "H8": 0.03, "H9": 0.04}, "work_function_eV": {"clean": 5.75, "with_it": 4.82}, "d_band_centre_of_the_bonded_atoms_when_clean_eV": -2.13, "largest_move_of_a_slab_atom_Å": 0.23, "wavenumbers_cm-1": "72i 115 148 170 176 268 282 352 442 484 601 664 763 896 940 1061 1102 1318 1345 1393 1421 1422 2890 2968 2969 3029 3068", "structure_Å": "C1 0.00 0.00 1.29; N2 0.12 0.98 2.17; C3 2.46 1.61 2.11; H4 2.65 0.71 2.71; H5 2.22 2.51 2.70; C6 -0.90 1.31 3.16; H7 -0.77 0.65 4.04; H8 -0.75 2.35 3.48; H9 -1.91 1.19 2.75; Ir(s) -1.45 -0.74 0.09; Ir(s) 1.39 -0.77 0.06; Ir(s) -0.06 1.72 0.05; Ir(s) 2.71 1.66 0.23"}}, "run_times": ["a search for a fragment's poses with the learned potential PET-MAD (105 atoms): 686 s on 16 vCPUs (AMD EPYC).", "a search for a step's saddles with the learned potential PET-MAD (105 atoms): 1,409 s on 16 vCPUs (AMD EPYC).", "rev-vdW-DF2 search for a saddle and its ends in our DFT code, with the learned potential PET-MAD choosing the steps, 2 runs (105 atoms): 359 to 1,053 s each on 16 vCPUs (AMD EPYC, Intel Xeon).", "rev-vdW-DF2 relaxation of a slab in our DFT code (96 atoms): 58 s on 16 vCPUs (AMD EPYC).", "rev-vdW-DF2 single point on a slab in our DFT code, with a search for lower electronic states, 3 runs (96 to 105 atoms): 37 to 689 s each on 16 vCPUs (AMD EPYC).", "r²SCAN+rVV10 single point on a slab in our DFT code, with a search for lower electronic states, 2 runs (96 to 105 atoms): 276 to 357 s each on 16 vCPUs (AMD EPYC).", "optB88-vdW single point on a slab in our DFT code, with a search for lower electronic states, 2 runs (96 to 105 atoms): 70 to 271 s each on 16 vCPUs (AMD EPYC, Intel Xeon).", "RPBE single point on a slab in our DFT code, with a search for lower electronic states, 2 runs (96 to 105 atoms): 52 to 64 s each on 16 vCPUs (AMD EPYC).", "searches for saddles and their ends with a learned potential, and not DFT (105 atoms): 18 s on one shared H100.", "rev-vdW-DF2 force constants of an adsorbate by finite differences in our DFT code, 2 runs (105 atoms): 1,852 to 1,905 s each on 16 vCPUs (Intel Xeon)."]}